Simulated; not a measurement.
{"material": "Ru₂B₃ on InGaP₂(001)", "family": "metallic compounds on III–V and II–VI semiconductors", "design": {"semiconductor": "InGaP2", "face": "(001)", "contact": "Ru2B3"}, "name": "Ru₂B₃ on InGaP₂(001)", "semiconductor": "InGaP2", "semiconductor_face": "(001)", "contact": "Ru2B3", "contact_structure": "relaxed from COD 1510952", "contact_space_group": "P6_3/mmc", "spin": "none, so any magnetic order is left out", "terminating_element": null, "segregated_element": null, "method": "Periodic cells of alternating semiconductor and contact, each with two interfaces and its own orientation of the contact, which takes the strain. The learned potential PET-MAD chose each cell's endings and arrangement. Our DFT code then relaxed all but the semiconductor's middle in r²SCAN (PAW, 480 eV). A barrier joins r²SCAN's Fermi level to the bulk's HSE06 band edges through the electrostatic potential in that middle, with spin–orbit coupling in the valence edge. It and the interface energy are means of the cell's two interfaces. The interface energy is against the bulk semiconductor and the strained contact, whose strain energy is the learned potential's, at the chemical potentials given, and against the pure element for any added atoms. A relaxation has settled once its forces are under 0.12 eV/Å and the next step promises under 0.03 eV, or once they are under 0.35 eV/Å and two steps have gained under 0.03 eV.", "check_against_measurements": {"summary": "This method failed its comparison with measurements on such contacts. Against 47 published barriers of cleanly laid contacts on III–V crystals, nearly all pure metals and two on an antimony-covered face, it was 0.30 eV off (root mean square), and 0.19 eV too low on average. The difference between two contacts on one crystal was 0.22 eV off, which is worse than the 0.17 eV of predicting none, though the difference between two semiconductors under one metal did beat that. These compounds, the ordered alloys and interface energies are unchecked. So these values are this method's, and aren't known to be a real contact's.", "properties": {}}, "notes": ["with one cell, the barrier is that of the arrangement found, and another search could give a different one", "every interface is clean and at 0 K; the search lets the outer 3 to 4 Å of each crystal mix, which for a reactive metal can take up most or all of the contact, as that may be only 11 Å thick", "the search is short and can miss the lowest arrangement, and the barriers have no image lowering or band bending", "the k-mesh is shifted to leave out the zone's centre, so states at a band's very edge aren't sampled; a negative barrier means that the Fermi level lies in the band, and its size is rough", "VASP supplied the band edges' small steps from the k-mesh to the true extrema, and the spin–orbit shift", "InGaP₂ is an ordered crystal, which stands for the alloy with equal parts"], "caution": "Some of these results are doubtful; see the notes after them.", "electron_barrier_eV": 0.86, "hole_barrier_eV": 0.88, "hse06_band_gap_eV": 1.73, "interface_energy_J_per_m2": 1.15, "values_are": "means over the cells", "cells_without_a_result": 0, "barrier_standard_error_eV": 0.14, "barrier_standard_error_is": "from the 0.14 eV by which such a contact's cells usually scatter", "chemical_potentials_against_the_elements_eV": {"In": -0.56, "Ga": -0.56, "P": -0.28, "Ru": -0.45, "B": -0.3}, "cells": [{"contact_face": "(0001)", "contact_strains_percent": [2.9, -1.0], "area_angstrom2": 112.1, "formula": "B165Ga35In28P72Ru120", "electron_barrier_eV": 0.86, "hole_barrier_eV": 0.88, "interface_energy_J_per_m2": 1.15, "rough_electron_barriers_at_the_semiconductors_upper_and_lower_faces_from_the_field_in_its_middle_eV": [0.92, 0.8], "k_mesh": [4, 2, 1], "largest_force_eV_per_angstrom": 0.119, "relaxation_settled": true, "thickest_mixed_layer_angstrom": 0.0, "contact_atoms": 285, "contact_atoms_over_3.6_angstrom_from_the_semiconductors": 235, "structure_from_the_learned_potential": {"lattice_angstrom": [[4.002, 8.004, 0.0], [-12.006, 4.002, 0.0], [-4.393, 1.565, 51.858]], "species": ["B", "B", "B", "B", "B", "B", "B", "B", "B", "B", "B", "B", "B", "B", "B", "B", "B", "B", "B", "B", "B", "B", "B", "B", "B", "B", "B", "B", "B", "B", "Ru", "Ru", "Ru", "Ru", "Ru", "Ru", "Ru", "Ru", "Ru", "Ru", "Ru", "Ru", "Ru", "Ru", "Ru", "P", "P", "P", "P", "P", "P", "P", "P", "P", "Ga", "Ga", "Ga", "Ga", "Ga", "Ga", "Ga", "P", "P", "P", "P", "P", "P", "P", "In", "In", "In", "In", "In", "In", "In", "P", "P", "P", "P", "P", "P", "P", "Ga", "Ga", "Ga", "Ga", "Ga", "Ga", "Ga", "P", "P", "P", "P", "P", "P", "P", "In", "In", "In", "In", "In", "In", "In", "P", "P", "P", "P", "P", "P", "P", "Ga", "Ga", "Ga", "Ga", "Ga", "Ga", "Ga", "P", "P", "P", "P", "P", "P", "P", "In", "In", "In", "In", "In", "In", "In", "P", "P", "P", "P", "P", "P", "P", "Ga", "Ga", "Ga", "Ga", "Ga", "Ga", "Ga", "P", "P", "P", "P", "P", "P", "P", "In", "In", "In", "In", "In", "In", "In", "P", "P", "P", "P", "P", "P", "P", "Ga", "Ga", "Ga", "Ga", "Ga", "Ga", "Ga", "P", "P", "P", "P", "P", "P", "P", "Ru", "Ru", "Ru", "Ru", "Ru", "Ru", "Ru", "Ru", "Ru", "Ru", "Ru", "Ru", "Ru", "Ru", "Ru", "B", "B", "B", "B", "B", "B", "B", "B", "B", "B", "B", "B", "B", "B", "B", "B", "B", "B", "B", "B", "B", "B", "B", "B", "B", "B", "B", "B", "B", "B", "Ru", "Ru", "Ru", "Ru", "Ru", "Ru", "Ru", "Ru", "Ru", "Ru", "Ru", "Ru", "Ru", "Ru", "Ru", "B", "B", "B", "B", "B", "B", "B", "B", "B", "B", "B", "B", "B", "B", "B", "Ru", "Ru", "Ru", "Ru", "Ru", "Ru", "Ru", "Ru", "Ru", "Ru", "Ru", "Ru", "Ru", "Ru", "Ru", "B", "B", "B", "B", "B", "B", "B", "B", "B", "B", "B", "B", "B", "B", "B", "B", "B", "B", "B", "B", "B", "B", "B", "B", "B", "B", "B", "B", "B", "B", "Ru", "Ru", "Ru", "Ru", "Ru", "Ru", "Ru", "Ru", "Ru", "Ru", "Ru", "Ru", "Ru", "Ru", "Ru", "B", "B", "B", "B", "B", "B", "B", "B", "B", "B", "B", "B", "B", "B", "B", "Ru", "Ru", "Ru", "Ru", "Ru", "Ru", "Ru", "Ru", "Ru", "Ru", "Ru", "Ru", "Ru", "Ru", "Ru", "B", "B", "B", "B", "B", "B", "B", "B", "B", "B", "B", "B", "B", "B", "B", "B", "B", "B", "B", "B", "B", "B", "B", "B", "B", "B", "B", "B", "B", "B", "Ru", "Ru", "Ru", "Ru", "Ru", "Ru", "Ru", "Ru", "Ru", "Ru", "Ru", "Ru", "Ru", "Ru", "Ru", "B", "B", "B", "B", "B", "B", "B", "B", "B", "B", "B", "B", "B", "B", "B", "Ru", "Ru", "Ru", "Ru", "Ru", "Ru", "Ru", "Ru", "Ru", "Ru", "Ru", "Ru", "Ru", "Ru", "Ru"], "cartesian_positions_angstrom": [[-3.579, 6.443, -16.862], [-0.421, 1.578, -16.857], [-0.679, 6.713, -16.858], [-3.326, 1.325, -16.855], [-2.005, 4.02, -16.853], [-4.94, 3.761, -16.812], [-6.814, 11.202, -16.796], [0.921, 4.265, -16.807], [-5.188, 8.825, -16.782], [-7.892, 3.531, -16.767], [-8.129, 8.493, -16.767], [2.255, 6.923, -16.793], [-2.256, 9.119, -16.781], [-9.502, 5.874, -16.741], [-6.521, 6.169, -16.734], [-2.056, 5.706, -16.093], [-3.41, 3.046, -16.066], [-4.967, 5.426, -16.036], [0.846, 5.951, -16.042], [-0.485, 3.297, -16.048], [-10.912, 4.844, -16.02], [-8.231, 10.187, -16.008], [-0.746, 8.392, -16.03], [2.191, 8.579, -16.021], [-5.298, 10.538, -15.974], [-6.348, 2.836, -15.98], [-3.619, 8.133, -15.991], [-9.577, 7.568, -15.94], [-6.538, 7.862, -15.928], [-7.952, 5.238, -15.905], [-3.566, 6.401, -14.741], [-0.466, 1.658, -14.737], [-3.302, 1.433, -14.73], [-0.674, 6.692, -14.73], [-4.886, 3.729, -14.706], [-6.922, 11.137, -14.69], [0.843, 4.317, -14.696], [-7.905, 3.496, -14.67], [-8.123, 8.508, -14.66], [-5.052, 8.899, -14.665], [-2.011, 3.942, -14.686], [2.213, 6.827, -14.62], [-9.688, 5.921, -14.594], [-2.224, 9.261, -14.604], [-6.333, 6.211, -14.583], [-2.066, 5.691, -13.05], [-1.926, 2.338, -12.946], [-8.008, 5.954, -12.883], [-8.132, 10.182, -12.849], [0.575, 6.105, -12.805], [-3.852, 9.848, -12.798], [-4.552, 1.926, -12.763], [-4.702, 6.013, -12.709], [0.678, 2.011, -12.693], [-8.026, 8.025, -11.564], [-7.977, 3.948, -11.506], [-4.202, 3.99, -11.454], [0.2, 4.053, -11.458], [-0.008, 8.009, -11.402], [-4.133, 7.948, -11.379], [-11.866, 4.061, -11.384], [-1.998, 4.026, -10.28], [2.052, 8.109, -10.149], [-2.05, 7.9, -10.136], [-6.106, 8.05, -10.104], [-9.911, 3.963, -10.084], [-9.907, 8.06, -10.076], [-6.083, 3.966, -10.048], [-1.992, 2.1, -8.608], [-2.012, 5.922, -8.583], [2.017, 6.1, -8.584], [-2.013, 9.918, -8.578], [-9.982, 6.018, -8.579], [-6.036, 6.018, -8.573], [-6.007, 10.004, -8.514], [-3.992, 9.989, -7.002], [-8.01, 6.005, -7.002], [-3.994, 2.002, -7.041], [-4.015, 5.997, -7.032], [-8.018, 10.019, -7.0], [0.003, 2.011, -7.039], [0.0, 6.002, -7.036], [-8.004, 4.002, -5.714], [-8.004, 8.004, -5.714], [-4.002, 4.002, -5.714], [-4.002, 8.004, -5.714], [0.0, 0.0, -5.714], [0.0, 4.002, -5.714], [0.0, 8.004, -5.714], [-10.005, 4.002, -4.406], [-10.005, 8.004, -4.406], [-6.003, 4.002, -4.406], [-6.003, 8.004, -4.406], [2.001, 8.004, -4.406], [-2.001, 4.002, -4.406], [-2.001, 8.004, -4.406], [-6.003, 10.005, -2.857], [-10.005, 6.003, -2.857], [-6.003, 2.001, -2.857], [-6.003, 6.003, -2.857], [2.001, 6.003, -2.857], [-2.001, 2.001, -2.857], [-2.001, 6.003, -2.857], [-4.002, 10.005, -1.308], [-8.004, 6.003, -1.308], [-4.002, 2.001, -1.308], [-4.002, 6.003, -1.308], [-8.004, 10.005, -1.308], [0.0, 2.001, -1.308], [0.0, 6.003, -1.308], [-8.004, 4.002, 0.0], [-8.004, 8.004, 0.0], [-4.002, 4.002, 0.0], [-4.002, 8.004, 0.0], [0.0, 0.0, 0.0], [0.0, 4.002, 0.0], [0.0, 8.004, 0.0], [-10.005, 4.002, 1.308], [-10.005, 8.004, 1.308], [-6.003, 4.002, 1.308], [-6.003, 8.004, 1.308], [2.001, 8.004, 1.308], [-2.001, 4.002, 1.308], [-2.001, 8.004, 1.308], [-6.003, 10.005, 2.857], [-10.005, 6.003, 2.857], [-6.003, 2.001, 2.857], [-6.003, 6.003, 2.857], [2.001, 6.003, 2.857], [-2.001, 2.001, 2.857], [-2.001, 6.003, 2.857], [-4.002, 10.005, 4.406], [-8.004, 6.003, 4.406], [-4.002, 2.001, 4.406], [-4.002, 6.003, 4.406], [-8.004, 10.005, 4.406], [0.0, 2.001, 4.406], [0.0, 6.003, 4.406], [-8.004, 4.002, 5.714], [-8.004, 8.004, 5.714], [-4.002, 4.002, 5.714], [-4.002, 8.004, 5.714], [0.0, 0.0, 5.714], [0.0, 4.002, 5.714], [0.0, 8.004, 5.714], [-10.005, 3.993, 7.03], [-9.998, 7.998, 6.999], [-6.014, 3.942, 7.038], [-6.01, 7.997, 6.997], [2.017, 8.052, 7.03], [-2.008, 4.013, 7.035], [-1.995, 7.995, 7.028], [2.101, 6.014, 8.51], [-6.086, 5.984, 8.515], [-10.082, 6.015, 8.558], [-5.931, 9.976, 8.563], [-2.01, 6.012, 8.607], [-2.027, 2.042, 8.624], [-1.978, 9.953, 8.638], [0.108, 6.055, 10.017], [-4.112, 5.978, 10.05], [-8.083, 5.932, 10.071], [-7.923, 10.044, 10.09], [-0.029, 2.167, 10.188], [-3.986, 9.804, 10.194], [-3.994, 1.991, 10.249], [-8.022, 7.976, 11.331], [-8.067, 3.861, 11.356], [-11.934, 4.115, 11.376], [-4.092, 4.057, 11.45], [0.101, 7.939, 11.473], [0.096, 4.202, 11.513], [-4.112, 7.813, 11.608], [-1.943, 7.157, 12.611], [-2.029, 4.82, 12.61], [-9.998, 4.001, 12.679], [2.185, 4.585, 12.736], [-6.135, 3.993, 12.747], [2.151, 7.97, 12.799], [-6.259, 7.367, 12.8], [2.365, 6.286, 14.502], [-6.353, 5.596, 14.512], [-8.015, 7.976, 14.567], [-6.574, 10.69, 14.59], [-7.663, 3.0, 14.597], [-0.329, 0.945, 14.607], [-9.409, 5.25, 14.613], [-4.849, 3.213, 14.618], [-1.861, 3.482, 14.623], [1.117, 3.745, 14.624], [0.832, 8.743, 14.623], [-5.102, 8.206, 14.627], [-2.14, 8.432, 14.636], [-3.407, 5.855, 14.638], [-0.604, 6.099, 14.637], [-8.039, 9.689, 15.857], [-0.333, 2.708, 15.876], [-3.266, 2.465, 15.882], [-5.099, 9.95, 15.884], [-6.192, 2.183, 15.888], [-7.81, 4.652, 15.894], [-4.847, 4.891, 15.9], [-9.412, 6.97, 15.91], [-0.602, 7.806, 15.918], [0.968, 5.399, 15.917], [-10.758, 4.326, 15.926], [-3.534, 7.543, 15.939], [2.321, 8.037, 15.93], [-1.934, 5.119, 15.942], [-6.476, 7.286, 15.939], [2.404, 6.347, 16.686], [-7.722, 2.922, 16.693], [-6.394, 5.589, 16.692], [-8.015, 7.979, 16.697], [-0.274, 1.029, 16.701], [-6.658, 10.62, 16.704], [-4.784, 3.169, 16.709], [-1.864, 3.402, 16.719], [0.782, 8.781, 16.716], [-9.339, 5.317, 16.72], [-0.537, 6.108, 16.728], [-3.466, 5.846, 16.728], [1.044, 3.68, 16.728], [-2.132, 8.531, 16.734], [-5.046, 8.266, 16.731], [-3.281, 2.455, 18.113], [-1.947, 5.121, 18.113], [-4.88, 4.868, 18.1], [-7.812, 4.604, 18.098], [-0.615, 7.797, 18.116], [-3.543, 7.535, 18.123], [-6.482, 7.273, 18.105], [-9.422, 6.997, 18.111], [-0.352, 2.709, 18.114], [-6.212, 2.206, 18.106], [-5.138, 9.94, 18.108], [-8.086, 9.659, 18.094], [0.984, 5.39, 18.106], [-10.754, 4.321, 18.106], [2.318, 8.053, 18.099], [-4.792, 3.178, 19.508], [-3.459, 5.841, 19.514], [-6.394, 5.58, 19.504], [-9.33, 5.308, 19.506], [-2.124, 8.517, 19.515], [-5.059, 8.252, 19.512], [-7.997, 7.982, 19.504], [1.072, 3.705, 19.51], [-1.859, 3.435, 19.514], [-7.725, 2.917, 19.505], [-6.66, 10.644, 19.505], [2.41, 6.371, 19.504], [-0.526, 6.106, 19.514], [-0.26, 1.032, 19.509], [0.81, 8.775, 19.511], [-3.279, 2.462, 20.924], [-1.945, 5.128, 20.926], [-4.88, 4.865, 20.919], [-7.815, 4.599, 20.917], [-0.611, 7.798, 20.926], [-3.545, 7.533, 20.927], [-6.481, 7.268, 20.919], [-9.417, 6.998, 20.922], [-0.345, 2.726, 20.924], [-6.213, 2.198, 20.922], [-5.146, 9.936, 20.921], [-8.082, 9.666, 20.916], [0.989, 5.395, 20.922], [-10.75, 4.329, 20.922], [2.323, 8.063, 20.92], [-4.799, 3.176, 22.31], [-3.465, 5.843, 22.312], [-6.4, 5.578, 22.307], [-9.336, 5.31, 22.309], [-2.131, 8.512, 22.312], [-5.066, 8.246, 22.31], [-8.002, 7.978, 22.308], [1.07, 3.708, 22.312], [-1.864, 3.44, 22.314], [-7.734, 2.91, 22.309], [-6.667, 10.646, 22.309], [2.404, 6.376, 22.309], [-0.531, 6.109, 22.313], [-0.264, 1.039, 22.312], [0.804, 8.777, 22.312], [-3.268, 2.468, 23.091], [-1.935, 5.136, 23.092], [-4.87, 4.871, 23.088], [-7.805, 4.605, 23.087], [-0.601, 7.804, 23.092], [-3.536, 7.539, 23.091], [-6.471, 7.273, 23.087], [-9.406, 7.005, 23.09], [-0.334, 2.734, 23.092], [-6.204, 2.203, 23.089], [-5.137, 9.94, 23.089], [-8.072, 9.673, 23.087], [1.0, 5.403, 23.091], [-10.739, 4.336, 23.09], [2.334, 8.071, 23.09], [-4.789, 3.178, 24.478], [-3.455, 5.846, 24.48], [-6.39, 5.58, 24.476], [-9.325, 5.313, 24.479], [-2.12, 8.514, 24.48], [-5.056, 8.248, 24.478], [-7.991, 7.982, 24.478], [1.081, 3.712, 24.482], [-1.854, 3.444, 24.483], [-7.724, 2.912, 24.477], [-6.657, 10.649, 24.479], [2.415, 6.38, 24.48], [-0.52, 6.112, 24.482], [-0.254, 1.043, 24.482], [0.815, 8.78, 24.481], [-3.272, 2.467, 25.884], [-1.938, 5.135, 25.886], [-4.873, 4.869, 25.881], [-7.81, 4.603, 25.88], [-0.604, 7.803, 25.885], [-3.54, 7.536, 25.882], [-6.476, 7.271, 25.88], [-9.411, 7.004, 25.884], [-0.338, 2.734, 25.887], [-6.208, 2.201, 25.881], [-5.142, 9.94, 25.881], [-8.077, 9.673, 25.883], [0.996, 5.402, 25.886], [-10.745, 4.337, 25.884], [2.33, 8.07, 25.886], [-4.788, 3.176, 27.286], [-3.454, 5.844, 27.288], [-6.39, 5.579, 27.283], [-9.327, 5.314, 27.288], [-2.12, 8.512, 27.288], [-5.056, 8.247, 27.284], [-7.993, 7.982, 27.286], [1.079, 3.712, 27.293], [-1.854, 3.444, 27.294], [-7.724, 2.911, 27.284], [-6.659, 10.65, 27.288], [2.413, 6.38, 27.292], [-0.52, 6.111, 27.293], [-0.255, 1.045, 27.294], [0.814, 8.779, 27.291], [-3.267, 2.465, 28.679], [-1.933, 5.133, 28.684], [-4.868, 4.866, 28.672], [-7.804, 4.602, 28.672], [-0.599, 7.801, 28.681], [-3.534, 7.535, 28.674], [-6.47, 7.27, 28.668], [-9.406, 7.005, 28.678], [-0.334, 2.736, 28.688], [-6.202, 2.198, 28.673], [-5.137, 9.939, 28.672], [-8.072, 9.674, 28.678], [1.001, 5.402, 28.686], [-10.74, 4.338, 28.682], [2.334, 8.071, 28.684], [-4.797, 3.169, 29.453], [-3.463, 5.838, 29.456], [-6.399, 5.574, 29.448], [-9.335, 5.31, 29.456], [-2.129, 8.505, 29.455], [-5.065, 8.243, 29.45], [-8.001, 7.978, 29.453], [1.07, 3.708, 29.465], [-1.864, 3.438, 29.465], [-7.732, 2.906, 29.45], [-6.667, 10.648, 29.456], [2.404, 6.377, 29.462], [-0.529, 6.105, 29.465], [-0.265, 1.042, 29.466], [0.804, 8.774, 29.462], [-3.277, 2.458, 30.847], [-1.943, 5.126, 30.858], [-4.877, 4.859, 30.836], [-7.815, 4.597, 30.835], [-0.609, 7.791, 30.853], [-3.544, 7.528, 30.841], [-6.48, 7.267, 30.829], [-9.418, 7.003, 30.847], [-0.346, 2.733, 30.867], [-6.211, 2.19, 30.838], [-5.147, 9.936, 30.838], [-8.083, 9.673, 30.847], [0.99, 5.398, 30.86], [-10.753, 4.337, 30.854], [2.324, 8.067, 30.856], [-4.788, 3.166, 32.246], [-3.45, 5.836, 32.255], [-6.391, 5.574, 32.23], [-9.332, 5.319, 32.253], [-2.118, 8.496, 32.25], [-5.054, 8.252, 32.236], [-7.998, 7.992, 32.244], [1.075, 3.718, 32.277], [-1.854, 3.442, 32.278], [-7.723, 2.908, 32.238], [-6.664, 10.666, 32.254], [2.412, 6.386, 32.269], [-0.518, 6.1, 32.276], [-0.261, 1.059, 32.281], [0.812, 8.77, 32.266], [-3.276, 2.45, 33.656], [-1.945, 5.12, 33.689], [-4.876, 4.858, 33.64], [-7.814, 4.6, 33.639], [-0.61, 7.776, 33.678], [-3.543, 7.526, 33.651], [-6.473, 7.275, 33.613], [-9.413, 7.009, 33.659], [-0.346, 2.751, 33.704], [-6.212, 2.172, 33.636], [-5.148, 9.95, 33.636], [-8.069, 9.692, 33.661], [1.001, 5.397, 33.691], [-10.754, 4.355, 33.683], [2.327, 8.075, 33.682]]}, "structure_relaxed_in_r2scan": {"lattice_angstrom": [[4.002, 8.004, 0.0], [-12.006, 4.002, 0.0], [-4.428, 1.537, 51.673]], "species": ["B", "B", "B", "B", "B", "B", "B", "B", "B", "B", "B", "B", "B", "B", "B", "B", "B", "B", "B", "B", "B", "B", "B", "B", "B", "B", "B", "B", "B", "B", "Ru", "Ru", "Ru", "Ru", "Ru", "Ru", "Ru", "Ru", "Ru", "Ru", "Ru", "Ru", "Ru", "Ru", "Ru", "P", "P", "P", "P", "P", "P", "P", "P", "P", "Ga", "Ga", "Ga", "Ga", "Ga", "Ga", "Ga", "P", "P", "P", "P", "P", "P", "P", "In", "In", "In", "In", "In", "In", "In", "P", "P", "P", "P", "P", "P", "P", "Ga", "Ga", "Ga", "Ga", "Ga", "Ga", "Ga", "P", "P", "P", "P", "P", "P", "P", "In", "In", "In", "In", "In", "In", "In", "P", "P", "P", "P", "P", "P", "P", "Ga", "Ga", "Ga", "Ga", "Ga", "Ga", "Ga", "P", "P", "P", "P", "P", "P", "P", "In", "In", "In", "In", "In", "In", "In", "P", "P", "P", "P", "P", "P", "P", "Ga", "Ga", "Ga", "Ga", "Ga", "Ga", "Ga", "P", "P", "P", "P", "P", "P", "P", "In", "In", "In", "In", "In", "In", "In", "P", "P", "P", "P", "P", "P", "P", "Ga", "Ga", "Ga", "Ga", "Ga", "Ga", "Ga", "P", "P", "P", "P", "P", "P", "P", "Ru", "Ru", "Ru", "Ru", "Ru", "Ru", "Ru", "Ru", "Ru", "Ru", "Ru", "Ru", "Ru", "Ru", "Ru", "B", "B", "B", "B", "B", "B", "B", "B", "B", "B", "B", "B", "B", "B", "B", "B", "B", "B", "B", "B", "B", "B", "B", "B", "B", "B", "B", "B", "B", "B", "Ru", "Ru", "Ru", "Ru", "Ru", "Ru", "Ru", "Ru", "Ru", "Ru", "Ru", "Ru", "Ru", "Ru", "Ru", "B", "B", "B", "B", "B", "B", "B", "B", "B", "B", "B", "B", "B", "B", "B", "Ru", "Ru", "Ru", "Ru", "Ru", "Ru", "Ru", "Ru", "Ru", "Ru", "Ru", "Ru", "Ru", "Ru", "Ru", "B", "B", "B", "B", "B", "B", "B", "B", "B", "B", "B", "B", "B", "B", "B", "B", "B", "B", "B", "B", "B", "B", "B", "B", "B", "B", "B", "B", "B", "B", "Ru", "Ru", "Ru", "Ru", "Ru", "Ru", "Ru", "Ru", "Ru", "Ru", "Ru", "Ru", "Ru", "Ru", "Ru", "B", "B", "B", "B", "B", "B", "B", "B", "B", "B", "B", "B", "B", "B", "B", "Ru", "Ru", "Ru", "Ru", "Ru", "Ru", "Ru", "Ru", "Ru", "Ru", "Ru", "Ru", "Ru", "Ru", "Ru", "B", "B", "B", "B", "B", "B", "B", "B", "B", "B", "B", "B", "B", "B", "B", "B", "B", "B", "B", "B", "B", "B", "B", "B", "B", "B", "B", "B", "B", "B", "Ru", "Ru", "Ru", "Ru", "Ru", "Ru", "Ru", "Ru", "Ru", "Ru", "Ru", "Ru", "Ru", "Ru", "Ru", "B", "B", "B", "B", "B", "B", "B", "B", "B", "B", "B", "B", "B", "B", "B", "Ru", "Ru", "Ru", "Ru", "Ru", "Ru", "Ru", "Ru", "Ru", "Ru", "Ru", "Ru", "Ru", "Ru", "Ru"], "cartesian_positions_angstrom": [[-3.585, 6.454, -16.801], [-0.412, 1.589, -16.8], [-0.674, 6.718, -16.796], [-3.332, 1.333, -16.801], [-2.0, 4.035, -16.781], [-4.936, 3.772, -16.724], [-6.816, 11.211, -16.747], [0.929, 4.273, -16.725], [-5.195, 8.833, -16.745], [-7.891, 3.548, -16.689], [-8.125, 8.494, -16.686], [2.262, 6.926, -16.725], [-2.26, 9.129, -16.72], [-9.487, 5.875, -16.673], [-6.529, 6.168, -16.658], [-2.056, 5.725, -16.037], [-3.406, 3.057, -15.981], [-4.961, 5.43, -15.963], [0.85, 5.951, -15.969], [-0.474, 3.311, -15.975], [-10.893, 4.833, -15.956], [-8.23, 10.184, -15.931], [-0.749, 8.38, -15.987], [2.188, 8.583, -15.977], [-5.296, 10.554, -15.93], [-6.349, 2.85, -15.894], [-3.631, 8.147, -15.957], [-9.562, 7.573, -15.878], [-6.529, 7.869, -15.882], [-7.942, 5.249, -15.858], [-3.556, 6.428, -14.669], [-0.459, 1.656, -14.664], [-3.312, 1.428, -14.663], [-0.67, 6.693, -14.663], [-4.884, 3.744, -14.604], [-6.913, 11.138, -14.639], [0.875, 4.298, -14.597], [-7.922, 3.503, -14.57], [-8.111, 8.472, -14.547], [-5.064, 8.906, -14.624], [-1.993, 3.965, -14.615], [2.21, 6.869, -14.537], [-9.685, 5.948, -14.508], [-2.22, 9.261, -14.525], [-6.304, 6.232, -14.497], [-2.047, 5.732, -13.018], [-1.941, 2.306, -12.936], [-7.987, 5.872, -12.894], [-8.122, 10.236, -12.848], [0.661, 6.183, -12.806], [-3.858, 9.761, -12.774], [-4.634, 1.83, -12.762], [-4.708, 6.078, -12.675], [0.72, 1.972, -12.666], [-8.026, 8.02, -11.643], [-7.98, 3.886, -11.527], [-4.19, 3.99, -11.537], [0.187, 4.047, -11.526], [-0.012, 7.99, -11.323], [-4.112, 7.93, -11.272], [-11.886, 4.051, -11.324], [-2.001, 4.026, -10.304], [2.046, 8.116, -10.109], [-2.044, 7.892, -10.071], [-6.147, 8.048, -10.112], [-9.89, 3.938, -10.084], [-9.913, 8.057, -10.141], [-6.064, 3.945, -10.104], [-1.986, 2.123, -8.596], [-2.014, 5.886, -8.562], [2.02, 6.07, -8.592], [-2.003, 9.937, -8.563], [-9.974, 6.02, -8.606], [-6.044, 5.997, -8.598], [-6.011, 9.989, -8.503], [-3.99, 9.99, -7.0], [-8.009, 6.003, -7.013], [-3.988, 2.009, -7.03], [-4.029, 5.993, -7.034], [-8.023, 10.017, -6.998], [0.017, 2.013, -7.044], [0.006, 5.995, -7.034], [-8.004, 4.002, -5.714], [-8.004, 8.004, -5.714], [-4.002, 4.002, -5.714], [-4.002, 8.004, -5.714], [0.0, 0.0, -5.714], [0.0, 4.002, -5.714], [0.0, 8.004, -5.714], [-10.005, 4.002, -4.406], [-10.005, 8.004, -4.406], [-6.003, 4.002, -4.406], [-6.003, 8.004, -4.406], [2.001, 8.004, -4.406], [-2.001, 4.002, -4.406], [-2.001, 8.004, -4.406], [-6.003, 10.005, -2.857], [-10.005, 6.003, -2.857], [-6.003, 2.001, -2.857], [-6.003, 6.003, -2.857], [2.001, 6.003, -2.857], [-2.001, 2.001, -2.857], [-2.001, 6.003, -2.857], [-4.002, 10.005, -1.308], [-8.004, 6.003, -1.308], [-4.002, 2.001, -1.308], [-4.002, 6.003, -1.308], [-8.004, 10.005, -1.308], [0.0, 2.001, -1.308], [0.0, 6.003, -1.308], [-8.004, 4.002, 0.0], [-8.004, 8.004, 0.0], [-4.002, 4.002, 0.0], [-4.002, 8.004, 0.0], [0.0, 0.0, 0.0], [0.0, 4.002, 0.0], [0.0, 8.004, 0.0], [-10.005, 4.002, 1.308], [-10.005, 8.004, 1.308], [-6.003, 4.002, 1.308], [-6.003, 8.004, 1.308], [2.001, 8.004, 1.308], [-2.001, 4.002, 1.308], [-2.001, 8.004, 1.308], [-6.003, 10.005, 2.857], [-10.005, 6.003, 2.857], [-6.003, 2.001, 2.857], [-6.003, 6.003, 2.857], [2.001, 6.003, 2.857], [-2.001, 2.001, 2.857], [-2.001, 6.003, 2.857], [-4.002, 10.005, 4.406], [-8.004, 6.003, 4.406], [-4.002, 2.001, 4.406], [-4.002, 6.003, 4.406], [-8.004, 10.005, 4.406], [0.0, 2.001, 4.406], [0.0, 6.003, 4.406], [-8.004, 4.002, 5.714], [-8.004, 8.004, 5.714], [-4.002, 4.002, 5.714], [-4.002, 8.004, 5.714], [0.0, 0.0, 5.714], [0.0, 4.002, 5.714], [0.0, 8.004, 5.714], [-10.006, 3.994, 7.018], [-10.0, 7.999, 6.986], [-6.004, 3.968, 7.038], [-6.006, 8.002, 6.982], [2.013, 8.043, 7.039], [-2.015, 4.045, 7.051], [-1.99, 7.979, 7.028], [2.104, 5.993, 8.517], [-6.04, 6.012, 8.528], [-10.095, 6.014, 8.537], [-5.895, 9.975, 8.547], [-2.041, 6.032, 8.675], [-2.019, 2.053, 8.613], [-1.966, 9.952, 8.606], [0.124, 5.942, 10.056], [-4.136, 6.183, 10.165], [-8.077, 5.934, 10.018], [-7.896, 10.037, 10.066], [-0.02, 2.13, 10.194], [-3.954, 9.814, 10.168], [-3.993, 1.996, 10.221], [-7.989, 7.963, 11.211], [-8.048, 3.872, 11.264], [-11.921, 4.076, 11.372], [-4.16, 4.124, 11.338], [0.183, 7.898, 11.391], [0.087, 4.093, 11.617], [-4.054, 8.028, 11.892], [-1.799, 7.069, 12.57], [-2.133, 4.762, 12.548], [-9.941, 3.972, 12.605], [2.268, 4.618, 12.706], [-6.151, 3.968, 12.677], [2.159, 8.022, 12.77], [-6.494, 7.342, 12.935], [2.325, 6.283, 14.447], [-6.4, 5.524, 14.463], [-8.166, 7.989, 14.481], [-6.594, 10.704, 14.507], [-7.702, 2.966, 14.509], [-0.388, 0.967, 14.538], [-9.459, 5.209, 14.542], [-4.876, 3.176, 14.552], [-1.871, 3.474, 14.554], [1.051, 3.718, 14.539], [0.776, 8.771, 14.55], [-5.014, 8.25, 14.446], [-2.16, 8.386, 14.553], [-3.394, 5.797, 14.551], [-0.652, 6.099, 14.574], [-8.069, 9.688, 15.793], [-0.38, 2.7, 15.856], [-3.296, 2.47, 15.852], [-5.126, 9.938, 15.806], [-6.23, 2.158, 15.843], [-7.858, 4.629, 15.825], [-4.879, 4.862, 15.84], [-9.456, 6.934, 15.85], [-0.624, 7.813, 15.877], [0.927, 5.379, 15.857], [-10.808, 4.315, 15.866], [-3.561, 7.5, 15.86], [2.275, 8.032, 15.866], [-1.946, 5.094, 15.911], [-6.509, 7.287, 15.826], [2.368, 6.338, 16.625], [-7.761, 2.909, 16.622], [-6.43, 5.587, 16.62], [-8.038, 7.963, 16.617], [-0.308, 1.011, 16.644], [-6.698, 10.605, 16.624], [-4.824, 3.155, 16.656], [-1.893, 3.384, 16.675], [0.75, 8.776, 16.657], [-9.379, 5.298, 16.659], [-0.559, 6.101, 16.679], [-3.503, 5.823, 16.659], [1.017, 3.67, 16.66], [-2.174, 8.51, 16.67], [-5.094, 8.242, 16.596], [-3.306, 2.447, 18.054], [-1.971, 5.107, 18.049], [-4.914, 4.861, 18.025], [-7.838, 4.6, 18.017], [-0.643, 7.79, 18.049], [-3.58, 7.523, 18.032], [-6.508, 7.263, 18.02], [-9.441, 6.99, 18.034], [-0.372, 2.697, 18.053], [-6.245, 2.197, 18.034], [-5.174, 9.913, 18.014], [-8.108, 9.65, 18.014], [0.969, 5.38, 18.036], [-10.78, 4.3, 18.033], [2.289, 8.037, 18.028], [-4.834, 3.163, 19.444], [-3.498, 5.828, 19.436], [-6.435, 5.573, 19.428], [-9.371, 5.292, 19.428], [-2.169, 8.502, 19.442], [-5.104, 8.229, 19.43], [-8.03, 7.963, 19.432], [1.037, 3.685, 19.443], [-1.894, 3.416, 19.453], [-7.773, 2.898, 19.43], [-6.697, 10.619, 19.429], [2.377, 6.352, 19.438], [-0.561, 6.091, 19.445], [-0.298, 1.009, 19.44], [0.771, 8.758, 19.446], [-3.308, 2.448, 20.843], [-1.971, 5.116, 20.841], [-4.908, 4.854, 20.832], [-7.843, 4.586, 20.827], [-0.638, 7.785, 20.842], [-3.575, 7.52, 20.834], [-6.507, 7.254, 20.83], [-9.441, 6.983, 20.834], [-0.368, 2.71, 20.842], [-6.243, 2.183, 20.835], [-5.173, 9.92, 20.827], [-8.105, 9.652, 20.829], [0.964, 5.381, 20.836], [-10.776, 4.312, 20.833], [2.296, 8.046, 20.836], [-4.832, 3.159, 22.22], [-3.497, 5.826, 22.219], [-6.433, 5.561, 22.215], [-9.368, 5.291, 22.216], [-2.164, 8.495, 22.22], [-5.098, 8.228, 22.216], [-8.032, 7.96, 22.217], [1.039, 3.689, 22.22], [-1.896, 3.423, 22.223], [-7.766, 2.893, 22.215], [-6.697, 10.628, 22.217], [2.373, 6.357, 22.219], [-0.562, 6.092, 22.222], [-0.296, 1.02, 22.221], [0.771, 8.76, 22.223], [-3.297, 2.451, 23.013], [-1.962, 5.118, 23.011], [-4.898, 4.854, 23.006], [-7.833, 4.586, 23.002], [-0.63, 7.786, 23.012], [-3.564, 7.52, 23.007], [-6.499, 7.254, 23.005], [-9.432, 6.986, 23.006], [-0.361, 2.716, 23.012], [-6.233, 2.185, 23.007], [-5.164, 9.922, 23.002], [-8.098, 9.654, 23.004], [0.973, 5.384, 23.008], [-10.767, 4.318, 23.006], [2.306, 8.052, 23.008], [-4.822, 3.162, 24.394], [-3.488, 5.828, 24.394], [-6.425, 5.562, 24.39], [-9.359, 5.295, 24.392], [-2.155, 8.496, 24.394], [-5.089, 8.23, 24.39], [-8.024, 7.964, 24.392], [1.049, 3.694, 24.396], [-1.886, 3.426, 24.398], [-7.758, 2.895, 24.39], [-6.69, 10.632, 24.392], [2.382, 6.361, 24.394], [-0.552, 6.094, 24.397], [-0.287, 1.025, 24.396], [0.781, 8.762, 24.397], [-3.295, 2.449, 25.795], [-1.96, 5.117, 25.796], [-4.896, 4.852, 25.791], [-7.833, 4.585, 25.79], [-0.627, 7.784, 25.794], [-3.563, 7.518, 25.791], [-6.498, 7.253, 25.789], [-9.432, 6.985, 25.792], [-0.36, 2.716, 25.797], [-6.231, 2.182, 25.79], [-5.164, 9.922, 25.788], [-8.098, 9.655, 25.792], [0.975, 5.384, 25.796], [-10.768, 4.319, 25.792], [2.307, 8.052, 25.795], [-4.821, 3.16, 27.192], [-3.486, 5.827, 27.194], [-6.423, 5.561, 27.189], [-9.36, 5.296, 27.193], [-2.153, 8.494, 27.194], [-5.088, 8.232, 27.189], [-8.025, 7.965, 27.19], [1.048, 3.695, 27.197], [-1.886, 3.426, 27.198], [-7.757, 2.894, 27.19], [-6.69, 10.635, 27.193], [2.382, 6.364, 27.196], [-0.552, 6.094, 27.198], [-0.287, 1.027, 27.198], [0.781, 8.763, 27.197], [-3.296, 2.449, 28.58], [-1.96, 5.117, 28.585], [-4.896, 4.851, 28.573], [-7.832, 4.586, 28.573], [-0.626, 7.784, 28.582], [-3.563, 7.518, 28.574], [-6.498, 7.255, 28.565], [-9.432, 6.988, 28.577], [-0.36, 2.719, 28.585], [-6.23, 2.182, 28.572], [-5.164, 9.923, 28.57], [-8.098, 9.658, 28.576], [0.975, 5.386, 28.584], [-10.768, 4.323, 28.583], [2.307, 8.056, 28.584], [-4.829, 3.156, 29.366], [-3.495, 5.823, 29.369], [-6.43, 5.561, 29.362], [-9.366, 5.296, 29.369], [-2.161, 8.49, 29.368], [-5.098, 8.229, 29.362], [-8.032, 7.966, 29.364], [1.04, 3.693, 29.372], [-1.896, 3.423, 29.374], [-7.764, 2.891, 29.364], [-6.698, 10.635, 29.367], [2.374, 6.364, 29.372], [-0.559, 6.089, 29.374], [-0.296, 1.027, 29.374], [0.773, 8.76, 29.374], [-3.302, 2.446, 30.752], [-1.966, 5.112, 30.763], [-4.902, 4.848, 30.745], [-7.838, 4.586, 30.744], [-0.634, 7.776, 30.758], [-3.569, 7.513, 30.745], [-6.507, 7.253, 30.731], [-9.443, 6.988, 30.751], [-0.368, 2.719, 30.762], [-6.235, 2.176, 30.741], [-5.173, 9.925, 30.738], [-8.106, 9.662, 30.748], [0.968, 5.383, 30.761], [-10.776, 4.326, 30.76], [2.299, 8.056, 30.759], [-4.827, 3.149, 32.142], [-3.483, 5.816, 32.154], [-6.429, 5.56, 32.132], [-9.37, 5.3, 32.155], [-2.155, 8.472, 32.141], [-5.091, 8.234, 32.132], [-8.042, 7.974, 32.139], [1.034, 3.691, 32.155], [-1.89, 3.419, 32.158], [-7.76, 2.89, 32.129], [-6.702, 10.655, 32.145], [2.367, 6.366, 32.155], [-0.553, 6.076, 32.162], [-0.297, 1.046, 32.166], [0.77, 8.749, 32.16], [-3.295, 2.434, 33.546], [-1.963, 5.099, 33.586], [-4.899, 4.847, 33.537], [-7.838, 4.586, 33.537], [-0.639, 7.75, 33.571], [-3.567, 7.506, 33.543], [-6.502, 7.262, 33.5], [-9.446, 6.989, 33.553], [-0.372, 2.741, 33.585], [-6.239, 2.149, 33.525], [-5.18, 9.934, 33.52], [-8.098, 9.678, 33.542], [0.971, 5.368, 33.575], [-10.785, 4.346, 33.584], [2.307, 8.066, 33.564]]}}], "notes_on_the_results": {"notes": ["in cell 1 the two interfaces together are rich in the semiconductor's anions, as the search could choose among a face's endings and add atoms; a real contact with fewer to draw on could have another barrier", "the chemical potentials given are in the middle of the range that the two crystals allow; the search could add or remove atoms at those, as if from a reservoir, and the interface energy includes what that gained; had the two crystals been their only source, with pure elements left over, the same cells would give about 1.8 J/m², or less if those elements reacted in turn"]}, "run_times": ["structure search with the learned potential PET-MAD, 3 runs (266 to 420 atoms): 1,274 to 1,900 s each on 16 vCPUs (AMD EPYC, Intel Xeon).", "r²SCAN relaxation in our DFT code (420 atoms): 1,329 s on 60 vCPUs (AMD EPYC).", "r²SCAN single point in our DFT code (420 atoms): 2,486 s on 60 vCPUs (AMD EPYC)."]}